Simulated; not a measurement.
{"material": "amorphous Ti₅₆Ta₁₈Si₁₄Zr₁₂", "family": "amorphous metals", "design": {"base": "Ti", "second": "Ta", "second_percent": 18, "third": "Zr", "third_percent": 12, "fourth": "Si", "fourth_percent": 14}, "nominal_atomic_percent": {"Si": 14.0, "Ta": 18.0, "Ti": 56.0, "Zr": 12.0}, "method": "One cell of this glass, which learned potentials quenched from the melt and DFT then relaxed. One cell's values scatter about the glass's. So fast a quench leaves more disorder than a real glass has, and the composition may really crystallise or unmix. VASP then calculated the cells in r²SCAN at one k-point, without spin. A cell counts as relaxed if no force is over 0.15 eV/Å. For the moduli, our DFT code relaxed the atoms of this cell further, to a tolerance of 0.01 eV/Å, in r²SCAN at one k-point, at VASP's volume and with spin treated as in VASP. Atoms moved by up to 0.76 Å, so the moduli are of a slightly different structure from the other values'. Our DFT code then relaxed the atoms again under each of six strains, at ±1%. A cell gives no moduli if an atom then moves by over 0.15 Å. One k-point is coarse for a metal, so a finer mesh could move the moduli either way. The moduli are Voigt's averages, an upper bound. Neighbours are counted within the mean of their solid-angle shells, and their means are over the atoms. The mean bond length averages each kind of bond's median. The formation energy is from the elements' crystals and molecules, whose runs had their own cutoff and k-meshes, with no correction.", "check_against_measurements": {"summary": "Against measurements on amorphous metals, this method's mean error, and its root-mean-square error in a change, were: density 3% high and 9% (31 cases); Young's modulus 9% low and 17% (58 cases, and 2 with no value). Over amorphous materials of all sorts, they were 1% high and 2% for 50 bond lengths, and 1% high and 13% for 53 coordination numbers. No formation energy or thermal conductivity was compared. Magnetisations were compared almost only for alloys rich in Fe, Co and Ni. The spins start parallel, so a dilute alloy can keep a moment here and really be no ferromagnet, as Co₄₅Y₅₅ did, with 0.12 T. Moduli for which DFT relaxed the atoms under strain, as here, weren't compared with measurements. In those that were, a learned potential proposed how the atoms shift, which relaxes them less fully, and so gives stiffer values. So this record's method is probably further below measured moduli, on average, than that comparison shows.", "properties": {"density": {"bar": "missed, with an error in a change of 9%, against a bar of 5.5% and 80% for predicting no change", "least_change_taken_as_resolved": "10%"}, "Young's modulus": {"bar": "unchecked", "least_change_taken_as_resolved": "22%"}}}, "atoms_in_the_cell": {"Si": 14, "Ta": 18, "Ti": 56, "Zr": 12}, "density_g_per_cm3": 7.007, "youngs_modulus_gpa": 93.017, "mean_coordination": 12.2, "mean_bond_length_angstrom": 2.921, "formation_energy_ev_per_atom": -0.124, "bulk_modulus_gpa": 124.307, "shear_modulus_gpa": 33.817, "failures": [], "structure_from_the_learned_potential": {"cubic_cell_side_angstrom": 12.102, "positions_angstrom": {"Si": [[6.348, 8.155, 11.774], [1.395, 5.984, 8.07], [10.571, 2.312, 5.718], [8.017, 11.715, 4.774], [0.234, 11.748, 6.632], [6.246, 8.387, 6.421], [3.719, 10.897, 5.496], [5.237, 6.044, 5.658], [2.242, 2.831, 5.905], [6.229, 2.231, 3.706], [10.883, 8.973, 9.411], [8.474, 0.59, 1.163], [4.571, 5.659, 9.722], [8.252, 5.803, 8.912]], "Ta": [[2.741, 5.484, 5.721], [2.927, 10.891, 9.884], [0.401, 10.34, 2.256], [8.744, 8.403, 7.861], [0.088, 11.441, 9.262], [9.04, 6.888, 3.511], [9.709, 5.065, 10.95], [11.203, 8.704, 4.005], [3.748, 7.132, 7.75], [3.792, 8.314, 5.124], [9.182, 10.478, 2.542], [1.289, 8.427, 9.313], [2.081, 3.786, 3.457], [11.127, 0.522, 1.806], [9.739, 3.888, 7.753], [10.133, 12.098, 11.373], [1.749, 1.346, 1.908], [4.867, 0.856, 9.381]], "Ti": [[9.669, 4.43, 4.583], [8.785, 7.946, 1.043], [11.992, 4.614, 0.455], [2.073, 9.804, 7.318], [8.647, 9.163, 5.151], [2.162, 5.982, 10.581], [2.454, 3.549, 0.102], [11.514, 7.413, 1.554], [4.048, 8.228, 10.305], [11.63, 7.049, 11.086], [9.827, 2.641, 0.256], [6.661, 6.166, 1.634], [0.567, 1.355, 4.539], [4.624, 3.521, 5.228], [1.329, 10.378, 4.776], [6.355, 7.61, 8.975], [7.388, 10.714, 7.164], [11.173, 9.507, 6.884], [1.843, 7.919, 3.206], [1.088, 7.63, 6.078], [0.27, 2.007, 7.7], [2.184, 1.595, 9.975], [6.38, 7.543, 3.92], [4.699, 10.051, 7.784], [7.953, 10.359, 12.099], [1.931, 5.948, 1.382], [5.969, 10.231, 4.585], [4.416, 8.073, 1.798], [10.696, 11.415, 4.532], [10.52, 6.905, 5.834], [6.259, 0.068, 2.291], [6.804, 0.762, 11.363], [4.836, 10.412, 12.076], [4.415, 3.245, 2.043], [6.903, 5.566, 11.061], [9.769, 0.192, 7.039], [9.45, 5.018, 1.719], [4.977, 3.296, 10.811], [7.855, 3.241, 10.025], [4.402, 5.793, 0.214], [7.57, 0.904, 8.696], [6.633, 9.417, 2.03], [3.992, 0.997, 0.133], [9.136, 10.784, 9.382], [10.838, 6.52, 8.48], [4.168, 5.829, 3.217], [10.965, 9.678, 11.946], [11.584, 3.137, 2.74], [11.978, 5.845, 3.607], [10.218, 1.706, 9.442], [6.348, 10.384, 9.849], [0.103, 1.84, 11.628], [6.938, 4.716, 3.868], [2.927, 3.831, 8.3], [1.249, 11.546, 12.05], [8.789, 7.85, 10.514]], "Zr": [[2.742, 0.573, 7.299], [3.43, 10.63, 2.55], [7.839, 2.545, 6.144], [7.07, 3.133, 1.076], [0.094, 4.462, 6.188], [0.081, 4.085, 9.619], [5.669, 0.708, 6.169], [5.933, 4.263, 7.928], [9.032, 1.771, 3.458], [1.931, 8.697, 0.143], [7.905, 6.063, 6.261], [3.616, 1.11, 4.023]]}}, "structure_relaxed_by_dft": {"cubic_cell_side_angstrom": 12.073, "positions_angstrom": {"Si": [[6.3, 8.032, 11.896], [1.298, 5.974, 8.127], [10.646, 2.246, 5.628], [7.975, 11.692, 4.518], [0.303, 11.71, 6.641], [6.364, 8.455, 6.359], [3.642, 10.971, 5.39], [5.236, 6.129, 5.899], [2.287, 2.834, 5.855], [6.152, 2.289, 3.535], [10.699, 9.111, 9.521], [8.468, 0.611, 1.118], [4.316, 5.427, 9.813], [8.269, 5.794, 8.932]], "Ta": [[2.762, 5.492, 5.814], [3.083, 10.593, 9.853], [0.427, 10.576, 2.324], [8.601, 8.526, 7.915], [0.093, 11.433, 9.267], [9.03, 6.888, 3.49], [9.555, 5.119, 11.133], [11.176, 8.753, 3.848], [3.53, 7.353, 7.94], [3.773, 8.337, 5.224], [9.337, 10.514, 2.424], [1.131, 8.504, 9.379], [2.147, 3.937, 3.467], [11.152, 0.759, 1.788], [9.743, 3.861, 7.704], [10.218, 11.935, 11.438], [1.767, 1.833, 1.603], [5.008, 0.296, 9.339]], "Ti": [[9.663, 4.469, 4.728], [8.839, 7.864, 1.047], [11.989, 4.363, 0.543], [2.076, 9.836, 7.304], [8.677, 9.184, 5.127], [1.929, 6.116, 10.636], [2.688, 3.656, 11.67], [11.543, 7.265, 1.536], [4.024, 8.035, 10.526], [11.431, 7.003, 11.116], [9.796, 2.592, 0.08], [6.732, 6.084, 1.619], [0.695, 1.198, 4.48], [4.671, 3.565, 5.214], [1.295, 10.201, 4.786], [6.189, 7.294, 8.774], [7.383, 10.891, 6.949], [11.102, 9.525, 6.95], [1.791, 7.645, 3.372], [1.087, 7.674, 6.161], [0.334, 1.982, 7.762], [2.412, 1.344, 10.064], [6.415, 7.481, 3.977], [4.79, 10.151, 7.554], [7.782, 10.314, 0.082], [1.95, 5.809, 1.32], [5.917, 10.203, 4.534], [4.351, 8.149, 2.064], [10.654, 11.526, 4.577], [10.562, 7.054, 5.825], [6.219, 0.029, 2.203], [7.088, 0.676, 11.079], [4.791, 10.228, 0.06], [4.348, 3.398, 1.94], [6.727, 5.482, 10.993], [9.816, 0.141, 7.08], [9.409, 4.862, 1.851], [5.132, 2.909, 10.449], [7.901, 3.229, 9.955], [4.405, 5.884, 0.361], [7.311, 1.196, 8.345], [6.716, 9.332, 2.168], [4.185, 0.967, 0.19], [8.841, 10.929, 9.391], [10.804, 6.636, 8.457], [4.195, 5.879, 3.336], [10.989, 9.559, 0.035], [11.535, 3.168, 3.13], [11.869, 5.763, 3.514], [10.056, 1.539, 9.354], [6.281, 9.879, 9.885], [0.132, 1.731, 11.298], [7.032, 4.688, 3.839], [2.761, 3.75, 8.359], [1.36, 11.547, 12.035], [8.606, 7.914, 10.493]], "Zr": [[2.825, 0.643, 7.298], [3.439, 10.731, 2.513], [7.899, 2.515, 6.05], [7.004, 3.068, 0.91], [0.106, 4.463, 6.206], [11.932, 4.087, 9.619], [5.67, 0.74, 5.834], [5.92, 4.304, 7.9], [8.934, 1.896, 3.357], [1.895, 8.691, 0.279], [7.923, 6.129, 6.302], [3.561, 1.24, 3.85]]}}, "run_times": ["tight r²SCAN relaxation in our DFT code, 6 runs (100 atoms): 29 to 133 s each on 16 vCPUs (AMD EPYC).", "r²SCAN relaxations in our DFT code at a strain of each sign, 26 runs (100 atoms): 66 to 206 s each on 16 vCPUs (AMD EPYC, Intel Xeon)."]}